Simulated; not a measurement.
{"material": "amorphous SiO₂/largely crystalline HfO₂ with an oxide layer of 50% La and 50% Lu, at 3.6×10¹⁴ cations/cm²", "family": "thinner and thicker dipole layers between amorphous silica and largely crystalline hafnia", "design": {"dopant": "Lu", "codopant": "La", "share": 50, "cations": 4}, "added_cations_1e14_per_cm2": {"La": 1.81, "Lu": 1.81}, "method": "Learned potentials made this structure. NEP89 quenched the two films, and PET-MAD relaxed them, and then, with every mass set to 25 u, melted the middle of the stack at 5000 K, held it at 3200 K for 4.5 ps, cooled it to 1400 K in 9 ps and then to 100 K, and relaxed it. r²SCAN at 500 eV (PAW, Γ point, dipole correction) then relaxed it for up to 12 steps, towards 0.12 eV/Å. Atoms tagged 0 stayed where the potentials put them, and those tagged 2 moved as one body. The undoped stacks' and crystalline oxides' values were calculated beforehand in the DFT code, with the same PAW files. A threshold shift is the vacuum step of a blank, which is the same stack with a layer of HfO₂, less this stack's. The blank's layer has as many cations as this one. What HSE06 adds to the blank is taken from a blank with eight. No cell was tested for whether bonds still join the silica to the hafnia.", "check_against_measurements": "At this dose the method failed its check. With La, Al and Y, mean shifts from the blank were 0.165 V off, where predicting no shift gives 0.166, though the three came out in the measured order. From the stack with no layer, which wasn't the check's zero, they were 0.05 V off. The measured values were interpolated or scaled from other doses, and the other elements and quantities are unchecked at this one. Measured with La alone, in other stacks: −55 mV for each 10¹⁴/cm² (Suarez-Segovia et al., IEEE Electron Device Letters), and −0.35 V from a cap of unknown dose (Sato et al., VLSI Symposium 2008). No measured shift was compared for Lu.", "limits": "There is no silicon channel, gate metal or fixed charge, and the layer was put at the interface by hand. The potentials have no explicit long-range electrostatics. PET-MAD's energies favour large dipoles more than r²SCAN's do, so it probably exaggerates differences between layers. The slab's free faces can set its gap. The melt's height is fixed by an assumed volume for each oxide, which the added thickness mostly repeats.", "note": "This is one small glass. Its step scatters from glass to glass by 0.6 to 1.2 V, depending on the layer, so only the mean of many is a prediction. A state's shares are as the DFT code divides it among the atoms, and another division would give other shares.", "zero_of_the_shifts": "The blank only adds HfO₂ to HfO₂, which should shift nothing, yet its vacuum step lies 0.21 ± 0.05 V from that of the stack with no layer, for an unknown cause. So the zero of these shifts is unsure by about that much, and those from the blank were mostly more negative than the measured ones.", "threshold_shift_of_all_cells_V": {"mean": -0.319, "standard_error": 0.07, "cells": 128, "mean_from_the_stack_with_no_layer": -0.106}, "r2SCAN": {"vacuum_step_hafnia_less_silica_eV": -0.809, "slab_gap_eV": 4.132, "highest_filled_state_shares": {"Si": 0.0, "O": 0.95, "Hf": 0.05, "Lu": 0.0, "La": 0.0}, "lowest_empty_state_shares": {"Si": 0.02, "O": 0.27, "Hf": 0.11, "Lu": 0.01, "La": 0.59}, "threshold_shift_V": -0.423, "largest_force_left_eV_per_angstrom": 0.104, "dopants": {"La": {"effective_coordination_number": 4.33, "oxygen_bond_angstrom": 2.377, "share_of_its_oxygens_on_Si": 0.78, "share_of_its_oxygens_on_Hf": 0.44}, "Lu": {"effective_coordination_number": 5.23, "oxygen_bond_angstrom": 2.18, "share_of_its_oxygens_on_Si": 0.82, "share_of_its_oxygens_on_Hf": 0.55}}, "Si_O_Si_bridges": 39, "oxygens_on_one_Si": 18, "O_O_bonds": 0}, "structure_from_the_learned_potentials": {"cell_angstrom": [10.5, 10.5, 28.0], "elements": "Si Si O O Si O Si O Si Si O O O O O O Si O O Si O O Si O O O O O Si O O O O Si O O Si Si O O Si O Si Si O O Si Si O O O O O O Si O O O O O O O Si O O Si O Si Si O O Si O O O Hf Hf O Hf Hf O Hf Hf O O O O O O Hf O O O O O O O O O Hf Hf O O O Hf Hf O O O Hf O O O O Hf O Hf O O Hf Hf O Hf Hf Hf Hf O O O O O Hf O Hf O O O O O Hf O O O Hf Lu O O Lu La O O La O O", "tags": "1010111100011110001000011011000000011001111000111010100111000110000100011122122211121221221112212221211211121222212111221211212111222211212111221111111111", "positions_angstrom": [[4.152, 5.099, 12.041], [3.743, 7.962, 6.185], [10.305, 0.289, 12.957], [6.683, 7.696, 8.08], [1.401, 4.911, 12.991], [1.297, 7.81, 9.53], [6.845, 10.037, 11.719], [2.685, 5.578, 9.177], [7.82, 4.75, 7.238], [2.595, 2.684, 7.515], [5.491, 1.182, 6.352], [5.87, 0.439, 16.91], [4.244, 3.801, 13.041], [6.204, 0.444, 12.886], [5.966, 9.939, 10.384], [7.615, 5.301, 8.757], [2.109, 6.927, 8.495], [10.08, 1.79, 8.351], [6.272, 6.749, 10.48], [6.416, 6.373, 8.965], [4.412, 10.348, 8.314], [3.906, 3.559, 7.834], [4.159, 0.345, 6.777], [9.342, 7.023, 10.297], [6.891, 8.487, 12.343], [9.396, 4.462, 7.075], [5.922, 3.362, 14.821], [4.095, 1.225, 10.67], [6.806, 7.455, 6.469], [1.114, 6.364, 7.363], [6.284, 1.548, 8.848], [2.072, 2.208, 8.951], [2.573, 7.153, 5.333], [4.028, 4.717, 8.955], [5.128, 5.672, 8.302], [10.492, 3.813, 9.96], [10.197, 8.137, 9.588], [6.64, 1.864, 7.283], [7.368, 5.939, 6.213], [3.357, 2.638, 15.255], [2.975, 9.59, 15.448], [2.657, 5.668, 12.22], [9.872, 0.212, 11.414], [9.496, 8.738, 6.541], [3.752, 9.564, 5.885], [1.523, 3.654, 6.841], [7.179, 4.258, 15.379], [0.514, 2.39, 9.511], [4.484, 4.498, 10.549], [0.493, 5.216, 5.145], [1.561, 3.314, 12.807], [6.892, 3.44, 7.006], [3.452, 2.052, 18.347], [9.544, 8.254, 8.102], [1.056, 6.641, 5.771], [10.498, 5.502, 12.464], [10.251, 9.464, 10.493], [0.395, 1.382, 10.818], [3.296, 7.754, 7.75], [2.926, 1.389, 6.624], [8.011, 1.134, 6.885], [8.257, 0.259, 11.342], [4.334, 3.806, 14.697], [10.473, 7.84, 5.588], [5.292, 7.533, 5.853], [9.605, 1.288, 6.857], [10.063, 10.273, 6.475], [5.122, 0.593, 9.593], [0.107, 3.94, 6.137], [7.954, 8.522, 5.998], [10.096, 2.412, 5.749], [6.619, 6.91, 12.031], [6.784, 8.826, 15.342], [9.034, 2.44, 18.42], [2.037, 3.943, 21.038], [8.756, 0.442, 22.42], [7.31, 1.876, 17.662], [4.755, 7.448, 20.844], [3.51, 0.444, 22.429], [6.171, 2.194, 21.319], [5.978, 9.235, 19.122], [10.115, 0.002, 14.935], [10.165, 0.547, 18.659], [10.007, 3.946, 20.833], [3.144, 6.247, 18.014], [10.006, 0.445, 20.837], [4.806, 2.197, 22.796], [6.835, 5.877, 15.57], [4.756, 0.448, 20.841], [0.923, 5.694, 21.319], [8.932, 5.311, 18.388], [3.401, 9.22, 18.961], [9.68, 8.689, 14.999], [10.005, 7.445, 20.834], [2.036, 7.446, 21.039], [0.424, 0.884, 16.745], [10.054, 2.197, 22.793], [7.614, 9.195, 22.843], [7.613, 5.69, 22.848], [6.308, 0.145, 14.828], [6.171, 9.194, 21.321], [2.937, 7.937, 15.717], [7.81, 5.982, 12.523], [2.363, 2.194, 22.855], [10.14, 7.245, 18.599], [4.45, 0.38, 18.667], [1.334, 3.961, 17.104], [2.364, 9.195, 22.854], [5.596, 7.504, 17.19], [3.508, 7.444, 22.431], [7.285, 0.444, 21.028], [4.756, 3.952, 20.844], [2.036, 0.444, 21.041], [8.328, 0.021, 18.018], [0.923, 2.194, 21.323], [0.314, 9.146, 19.01], [7.118, 5.841, 17.74], [0.36, 6.797, 16.783], [10.055, 9.19, 22.794], [8.76, 7.441, 22.42], [4.346, 7.505, 18.844], [7.612, 2.192, 22.842], [2.228, 2.027, 16.897], [7.012, 9.104, 17.416], [0.922, 9.193, 21.322], [2.087, 5.887, 16.419], [7.286, 3.944, 21.029], [4.408, 9.628, 14.621], [6.11, 1.864, 19.134], [0.896, 2.127, 19.155], [7.282, 7.442, 21.036], [3.508, 3.944, 22.43], [10.054, 5.692, 22.791], [8.759, 3.942, 22.418], [0.788, 5.718, 19.258], [1.795, 10.288, 14.56], [4.805, 5.695, 22.805], [4.011, 5.271, 15.332], [2.362, 5.695, 22.85], [10.435, 3.944, 18.694], [8.155, 0.814, 15.324], [8.256, 7.619, 17.827], [4.807, 9.197, 22.8], [6.168, 5.692, 21.327], [5.031, 7.357, 15.119], [1.323, 5.439, 14.535], [3.14, 0.09, 16.74], [9.192, 5.148, 10.897], [9.472, 6.421, 14.489], [8.633, 4.183, 14.796], [7.054, 3.834, 16.999], [2.61, 1.456, 12.431], [5.915, 5.899, 19.213], [5.167, 6.317, 12.678]]}, "structure_after_r2SCAN": {"cell_angstrom": [10.5, 10.5, 28.0], "elements": "Si Si O O Si O Si O Si Si O O O O O O Si O O Si O O Si O O O O O Si O O O O Si O O Si Si O O Si O Si Si O O Si Si O O O O O O Si O O O O O O O Si O O Si O Si Si O O Si O O O Hf Hf O Hf Hf O Hf Hf O O O O O O Hf O O O O O O O O O Hf Hf O O O Hf Hf O O O Hf O O O O Hf O Hf O O Hf Hf O Hf Hf Hf Hf O O O O O Hf O Hf O O O O O Hf O O O Hf Lu O O Lu La O O La O O", "tags": "1010111100011110001000011011000000011001111000111010100111000110000100011122122211121221221112212221211211121222212111221211212111222211212111221111111111", "positions_angstrom": [[4.362, 4.802, 12.036], [3.743, 7.962, 6.185], [10.693, -0.01, 12.871], [6.683, 7.696, 8.08], [1.619, 4.524, 12.9], [1.31, 7.834, 9.521], [6.894, 9.951, 11.74], [2.705, 5.598, 9.209], [7.82, 4.75, 7.238], [2.595, 2.684, 7.515], [5.491, 1.182, 6.352], [6.345, -0.493, 16.726], [4.56, 3.421, 12.891], [6.127, 0.167, 12.962], [6.154, 9.901, 10.322], [7.615, 5.301, 8.757], [2.109, 6.927, 8.495], [10.08, 1.79, 8.351], [6.305, 6.742, 10.492], [6.416, 6.373, 8.965], [4.412, 10.348, 8.314], [3.906, 3.559, 7.834], [4.159, 0.345, 6.777], [9.403, 7.011, 10.332], [6.982, 8.382, 12.368], [9.396, 4.462, 7.075], [6.224, 2.662, 14.644], [4.192, 1.07, 10.683], [6.806, 7.455, 6.469], [1.114, 6.364, 7.363], [6.284, 1.548, 8.848], [2.072, 2.208, 8.951], [2.573, 7.153, 5.333], [4.028, 4.717, 8.955], [5.128, 5.672, 8.302], [10.574, 3.839, 9.857], [10.203, 8.132, 9.573], [6.64, 1.864, 7.283], [7.368, 5.939, 6.213], [3.668, 1.929, 14.971], [3.341, 8.792, 15.308], [2.892, 5.38, 12.29], [9.956, 0.16, 11.443], [9.496, 8.738, 6.541], [3.752, 9.564, 5.885], [1.523, 3.654, 6.841], [7.588, 3.439, 15.09], [0.527, 2.37, 9.516], [4.594, 4.388, 10.477], [0.493, 5.216, 5.145], [1.82, 2.976, 12.548], [6.892, 3.44, 7.006], [4.06, 1.25, 18.156], [9.544, 8.254, 8.102], [1.056, 6.641, 5.771], [10.739, 5.229, 12.428], [10.182, 9.517, 10.362], [0.292, 1.412, 10.821], [3.296, 7.754, 7.75], [2.926, 1.389, 6.624], [8.011, 1.134, 6.885], [8.343, 0.193, 11.645], [4.671, 3.137, 14.516], [10.473, 7.84, 5.588], [5.292, 7.533, 5.853], [9.605, 1.288, 6.857], [10.063, 10.273, 6.475], [5.206, 0.52, 9.576], [0.107, 3.94, 6.137], [7.954, 8.522, 5.998], [10.096, 2.412, 5.749], [6.76, 6.782, 12.028], [7.252, 7.922, 15.16], [9.548, 1.507, 18.313], [2.655, 3.037, 20.856], [9.375, -0.464, 22.237], [7.914, 0.954, 17.369], [5.373, 6.542, 20.662], [4.128, -0.462, 22.247], [6.789, 1.288, 21.137], [6.58, 8.343, 18.97], [10.549, -0.612, 14.805], [10.705, -0.362, 18.49], [10.626, 3.04, 20.651], [3.617, 5.442, 17.88], [10.624, -0.461, 20.655], [5.424, 1.292, 22.613], [7.235, 5.027, 15.439], [5.374, -0.458, 20.659], [1.542, 4.788, 21.137], [9.417, 4.396, 18.254], [3.994, 8.388, 18.777], [10.082, 8.098, 14.836], [10.623, 6.54, 20.652], [2.654, 6.54, 20.857], [0.891, 0.113, 16.58], [10.672, 1.291, 22.611], [8.232, 8.289, 22.661], [8.232, 4.784, 22.666], [6.674, -0.756, 14.679], [6.789, 8.288, 21.139], [3.274, 7.157, 15.609], [7.978, 5.881, 12.493], [2.981, 1.289, 22.672], [10.586, 6.357, 18.487], [5.038, -0.434, 18.502], [1.774, 3.142, 16.94], [2.982, 8.289, 22.672], [6.085, 6.636, 17.062], [4.126, 6.538, 22.249], [7.904, -0.462, 20.846], [5.374, 3.046, 20.662], [2.654, -0.462, 20.859], [8.912, -0.921, 17.76], [1.541, 1.288, 21.141], [0.846, 8.247, 18.844], [7.613, 4.9, 17.549], [0.774, 6.065, 16.669], [10.673, 8.285, 22.612], [9.378, 6.535, 22.238], [4.871, 6.648, 18.7], [8.231, 1.286, 22.66], [2.723, 1.235, 16.807], [7.531, 8.191, 17.231], [1.54, 8.288, 21.14], [2.472, 5.099, 16.334], [7.904, 3.038, 20.847], [4.822, 8.758, 14.566], [6.724, 0.934, 18.901], [1.485, 1.232, 18.927], [7.901, 6.536, 20.853], [4.126, 3.038, 22.248], [10.673, 4.786, 22.608], [9.377, 3.036, 22.236], [1.295, 4.832, 19.069], [2.188, 9.524, 14.398], [5.424, 4.789, 22.623], [4.335, 4.54, 15.261], [2.981, 4.789, 22.668], [10.924, 3.051, 18.54], [8.492, 0.108, 15.245], [8.75, 6.668, 17.571], [5.426, 8.291, 22.618], [6.787, 4.786, 21.144], [5.378, 6.554, 15.044], [1.549, 4.795, 14.493], [3.549, -0.685, 16.575], [9.329, 5.096, 10.901], [9.736, 5.846, 14.54], [8.939, 3.466, 14.302], [7.692, 2.909, 16.684], [2.838, 1.062, 12.482], [6.46, 4.976, 19.042], [5.394, 6.003, 12.699]]}, "run_times": ["melt and quench of 2 cells with the learned potential PET-MAD, 64 runs (154 atoms): 2,233 to 4,545 s each on 4 vCPUs (AMD EPYC, Intel Xeon).", "r²SCAN relaxation, 128 runs (154 atoms): 103 to 852 s each on 16 vCPUs (AMD EPYC, Intel Xeon).", "HSE06 single point, 4 runs (154 atoms): 422 to 694 s each on 16 vCPUs (AMD EPYC)."]}